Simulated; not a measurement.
{"formula": "In8Se", "space_group": "I4/mmm", "property": "electron–phonon coupling and superconductivity", "method": {"name": "An attempt at harmonic phonons and their coupling to the electrons by linear response in r²SCAN, without spin–orbit coupling", "program": "dft", "known_error": "In our tests, several metals that have been made had an imaginary phonon in PBEsol, and of the 48 that didn't, three had one in r²SCAN."}, "values": {"electron_phonon_coupling_lambda": null, "superconducting_temperature_K": null}, "structure": {"cell": {"a": 11.672, "c": 3.499}, "sites": [["In", "8h", 0.3472, 0.3472, 0], ["In", "8i", 0.3342, 0, 0], ["Se", "2a", 0, 0, 0]], "relaxed_in": "r²SCAN", "starting_structure": "a calculated one from the Alexandria database"}, "ground_state": {"method": "r²SCAN", "program": "dft", "energy_above_hull_meV_per_atom": 99, "magnetic_order": "none"}, "notes_on_the_results": {"notes": ["No value is given. In r²SCAN it has an imaginary harmonic phonon, of 3.5i meV at Γ. The crystal may distort, or be held by its atoms' own motion, or the functional may be wrong. A mode this small can also come from too few k-points. In that phonon, Se has 69% of the atoms' mean square displacement and In 31%. That displacement is 100% along c. Of the mean square motion between Se and its nearest neighbours (In), 32% is along the bonds and the rest across them."]}, "run_times": {"this_property": ["r²SCAN single point, 2 runs (9 atoms): 3 s (40 k-points) and 17 s (375 k-points) on 4 vCPUs.", "r²SCAN relaxation (9 atoms, 192 k-points, 2 steps): 15 s on 4 vCPUs (Intel Xeon 6975P-C).", "r²SCAN DFPT electron–phonon coupling with its ground state, Boltzmann resistivity and Eliashberg equations, stopped early after an imaginary phonon (9 atoms, 135 k-points, 5-point q-mesh): 2.6 min on 60 vCPUs (Intel Xeon).", "Together these used 2.6 vCPU-hours."]}}